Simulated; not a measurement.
{"material": "amorphous Ta₆₃Si₂₄La₁₃ oxide", "nominal_atomic_percent": {"La": 4.0, "O": 69.23, "Si": 7.38, "Ta": 19.38}, "how_its_cells_were_made": "The learned potential PET-MAD-S 1.6 cooled 6 melts of about 102 atoms (starting temperature 3900 to 4500 K) at 85 to 98 K/ps, with its pressure corrected to DFT's, to 45% of their starting temperature, and then to 300 K in a few ps. VASP, in r²SCAN+rVV10 without spin, then relaxed each glass's atoms and volume at 0 K. Springs kept the hot anions from pairing. So fast a quench leaves more disorder than a real glass has, and the composition may really crystallise or unmix.", "cells": 6, "density": {"method": "The volume that VASP's r²SCAN+rVV10 gave after the learned potential's quench.", "known_error": "It was 4% from the measured density (root mean square) in 45 oxide glasses and dense films.", "g_per_cm3": 6.42}, "thermal_conductivity": {"method": "Calculated by the harmonic theory of Allen and Feldman, in r²SCAN+rVV10 without spin, by our plane-wave PAW DFT code. That relaxed each cell's atoms again at its volume, to 0.003 eV/Å, and found its force constants by perturbation theory, at 500 eV and Γ. They were interpolated to 4×4×4 wavevectors, with the long-ranged forces of the Born charges. A mode's diffusivity sums its couplings to the others by the heat flux, and we gave that sum's delta function a Gaussian's standard deviation of 1.1 meV, which is four spacings of the lower half of the modes. The modes have Bose–Einstein statistics, and the structure is frozen at every temperature. Anharmonicity, the long free paths of sound waves, any electrons' heat and a film's interfaces are left out.", "known_error": "It usually reads low, and it failed its check on films. For about 55 bulk oxide glasses at room temperature, it gave a median 0.8 of the measured value, and 0.65 to 1.1 for eight in ten. About a quarter of those were measured as diffusivities, which we multiplied by our own heat capacities. For 19 oxide and nitride films the median was 0.8 too, but that range was 0.5 to 1.6, and it predicted the changes between one laboratory's films no better than assuming none. In–Zn and In–Ga–Zn oxides read 0.45 to 0.75, and no oxide of Hf or Zr could be checked. Other temperatures are nearly unchecked, and the cold values can be much lower still, as Si₃N₄'s was at 100 K.", "numerical_tests": "In tests on three to fourteen oxide cells each, other k-points, a higher cutoff or HSE06 moved the value at 300 K by under 2%. Twice the atoms moved Al₂O₃'s by 2%, and SiO₂'s by −1 ± 8%. VASP's force constants, with our own sum, agreed within 3% in two cells.", "at_300_k_w_per_m_k": 0.632, "its_standard_error_over_the_cells": 0.02, "by_cell_at_300_k_w_per_m_k": {"1": 0.653, "2": 0.562, "3": 0.61, "4": 0.659, "5": 0.633, "6": 0.678}, "thermal_diffusivity_at_300_k_mm2_per_s": 0.298, "by_temperature_w_per_m_k": {"100 K": 0.337, "150 K": 0.449, "200 K": 0.529, "250 K": 0.588, "300 K": 0.632, "400 K": 0.693, "500 K": 0.73, "600 K": 0.753}}, "minimum_thermal_conductivity": {"method": "Cahill and Pohl's formula, for comparison, with the speeds of sound from Voigt's averages of VASP's r²SCAN+rVV10 elastic constants. For those a learned potential proposed how the ions follow a strain.", "known_error": "For about 75 oxides and nitrides, the value at 300 K was a median 1.0 times the measured one, and 0.7 to 1.6 for eight in ten. Such cells' Young's moduli average about a fifth under the measured ones, so the speeds are probably a tenth low.", "longitudinal_and_transverse_speeds_km_per_s": [3.94, 2.23], "at_300_k_w_per_m_k": 0.75, "at_high_temperature_w_per_m_k": 0.81}, "thermodynamics": {"method": "Our harmonic sums over the same r²SCAN+rVV10 modes of our DFT code, at constant volume.", "known_error": "They weren't checked against measurements. They leave out anharmonicity, expansion, the glass transition and the configurational entropy.", "heat_capacity_j_per_g_k": {"100 K": 0.143, "150 K": 0.209, "200 K": 0.26, "250 K": 0.3, "300 K": 0.33, "400 K": 0.373, "500 K": 0.399, "600 K": 0.416}, "vibrational_entropy_at_300_k_j_per_k_and_mole_of_atoms": 19.6, "zero_point_energy_mev_per_atom": 77.0}, "vibrations": {"method": "Our sums over the same harmonic r²SCAN+rVV10 modes and Allen–Feldman diffusivities of our DFT code, with the cells pooled. A participation ratio is 1 where all atoms share a mode's energy equally.", "known_error": "They weren't checked against measurements. In four cells of various glasses, VASP's wavenumbers agreed within about 5 cm⁻¹ (root mean square). So small a cell describes the lowest band poorly, and overstates a localised mode's participation ratio.", "columns": ["per cent of the modes", "their mean diffusivity in mm²/s", "per cent of the conductivity at 300 K", "their mean participation ratio at Γ", "per cent of the infrared intensity at Γ, by the Born charges of every cell"], "by_wavenumber_per_cm": {"0 to 100": [11.0, 0.495, 25.3, 0.22, 0.8], "100 to 200": [16.8, 0.324, 24.5, 0.34, 4.5], "200 to 300": [15.5, 0.283, 18.4, 0.39, 10.3], "300 to 400": [13.7, 0.267, 13.8, 0.35, 11.8], "400 to 500": [10.5, 0.184, 6.4, 0.26, 8.9], "500 to 600": [7.5, 0.148, 3.0, 0.17, 11.4], "600 to 700": [6.7, 0.207, 3.1, 0.16, 19.5], "700 to 800": [4.8, 0.299, 2.5, 0.19, 10.7], "800 to 900": [4.6, 0.266, 1.7, 0.18, 9.0], "900 to 1000": [4.8, 0.177, 0.9, 0.14, 6.5], "1000 to 1100": [3.3, 0.164, 0.4, 0.1, 5.4], "1100 to 1200": [0.6, 0.096, 0.0, 0.04, 1.3], "1200 to 1300": [0.1, 0.048, 0.0, 0.02, 0.2]}}, "dielectric_response": {"method": "Perturbation theory in r²SCAN+rVV10 by our DFT code, on a shifted 2×2×2 mesh, with the ions' part from the harmonic modes at Γ. One soft mode can dominate that part in a cell, so these are medians over every cell.", "known_error": "These weren't themselves checked against measurements. In 356 oxide cells both constants were a median 2% above those of a method in VASP, whose static constant erred by about 25% against measured oxides. That one was 1.6 to 1.8 times too high for five of nine films with much La or Zr, and only 0.4 to 0.6 of the four highest measured constants, those of Nb₂O₅, SrTa₂O₆, LaLuO₃ and a bismuth borate.", "electronic_dielectric_constant": 3.81, "static_dielectric_constant": 15.8, "mean_born_charges_e": {"La": 4.4, "O": -2.29, "Si": 3.69, "Ta": 5.89}}, "run_times": ["r²SCAN+rVV10 relaxation, perturbation theory with a field and Allen–Feldman sums in our DFT code, 6 runs (100 to 104 atoms): 527 to 707 s each on 16 vCPUs (AMD EPYC)."]}